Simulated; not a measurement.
{"formula": "C16H13N3O", "space_group": "Pc", "property": "orbital make-up of the electronic states", "method": {"name": "r²SCAN+rVV10, with Löwdin's projections of the states", "program": "our DFT code", "known_error": "In our tests on 61 crystals, our DFT code and VASP agreed within 0.05 eV on a centre and 1 point on a share nine times in ten, but another choice of orbitals often changes a share by 10 to 60% of itself, and typically moves a centre by 0.1 eV, or by 0.3 for an early metal's d and 0.7 for a metal's p."}, "notes": ["Our DFT code projects the states on free atoms' orbitals, made orthogonal by Löwdin's method, and our own script averages over energy, so counts and shares are approximate.", "A shell's centre is the mean energy of the middle 80% of its filled states, over all its element's atoms, and its marks are the means around their 10% and 90% points. Its count includes its share of the bonds, so a formally empty shell has one too.", "Energies are from the valence-band top, and states are counted down to −12 eV. A shell may have gaps between its marks, so its centre is a mean and needn't be a level. Weight in a distant band can pull a mark far out, and the centre too.", "The shares of the highest filled and the lowest empty state are means over any states that are degenerate with them. Those within 0.3 eV can differ, since a flatter band nearby can outweigh that state.", "The rest of the states lies in shells that aren't named, such as most elements' outer s, or in no orbital, as between the atoms.", "The remaining notes are on the crystal's structure and ground state.", "In a crystal of molecules, the gap in r²SCAN+rVV10 was typically 35 to 45% narrower than by G₀W₀ in our tests."], "caution": "Some of these results are doubtful; see the notes after them.", "structure": {"cell": {"a": 12.252, "b": 4.574, "c": 10.827, "beta": 97.31}, "sites": [["C", "2a", 0, 0.0193, 0], ["C", "2a", 0.005, 0.4638, 0.7498], ["C", "2a", 0.0444, 0.3366, 0.3443], ["C", "2a", 0.1097, 0.0859, 0.0261], ["C", "2a", 0.1576, 0.2656, 0.3752], ["C", "2a", 0.189, 0.0578, 0.465], ["C", "2a", 0.312, 0.2547, 0.2541], ["C", "2a", 0.4647, 0.3243, 0.1304], ["C", "2a", 0.4823, 0.4603, 0.0194], ["C", "2a", 0.5365, 0.1056, 0.1806], ["C", "2a", 0.571, 0.3792, 0.9591], ["C", "2a", 0.6243, 0.0247, 0.1185], ["C", "2a", 0.6425, 0.1598, 0.0078], ["C", "2a", 0.8229, 0.4403, 0.2969], ["C", "2a", 0.8941, 0.4144, 0.7248], ["C", "2a", 0.9651, 0.1946, 0.4098], ["H", "2a", 0.0617, 0.3513, 0.6968], ["H", "2a", 0.1362, 0.2526, 0.0943], ["H", "2a", 0.2356, 0.3715, 0.8037], ["H", "2a", 0.2753, 0.0041, 0.4882], ["H", "2a", 0.3642, 0.3539, 0.6928], ["H", "2a", 0.4272, 0.3665, 0.4822], ["H", "2a", 0.5241, 0.0027, 0.2678], ["H", "2a", 0.584, 0.4907, 0.8738], ["H", "2a", 0.6792, 0.1467, 0.6574], ["H", "2a", 0.7112, 0.0913, 0.9604], ["H", "2a", 0.7348, 0.4788, 0.279], ["H", "2a", 0.861, 0.2679, 0.6507], ["H", "2a", 0.9382, 0.1314, 0.0457], ["O", "2a", 0.3166, 0.0157, 0.7562], ["N", "2a", 0.2363, 0.4066, 0.3118], ["N", "2a", 0.3777, 0.4258, 0.1923], ["N", "2a", 0.8556, 0.2526, 0.386]], "relaxed_in": "r²SCAN+rVV10", "starting_structure": "a measured one from the Crystallography Open Database"}, "values": {"filled_shells": {"C 2p": {"electrons_per_atom": 2.8, "centre_eV": -4.96, "lower_mark_eV": -9.7, "upper_mark_eV": -1.0}, "H 1s": {"electrons_per_atom": 0.7, "centre_eV": -6.16, "lower_mark_eV": -10.2, "upper_mark_eV": -3.2}, "O 2p": {"electrons_per_atom": 4.7, "centre_eV": -3.45, "lower_mark_eV": -7.4, "upper_mark_eV": -1.3}, "N 2p": {"electrons_per_atom": 3.7, "centre_eV": -5.09, "lower_mark_eV": -10.3, "upper_mark_eV": -0.6}}, "shares_within_0.3_eV_of_the_valence_band_top_percent": {"C 2p": 64, "N 2p": 33, "O 2p": 1, "the rest": 1}, "shares_within_0.3_eV_of_the_conduction_band_bottom_percent": {"C 2p": 79, "N 2p": 16, "H 1s": 1, "the rest": 4}, "shares_of_the_highest_filled_state_percent": {"C 2p": 65, "N 2p": 33, "the rest": 1}, "shares_of_the_lowest_empty_state_percent": {"C 2p": 80, "N 2p": 15, "H 1s": 1, "the rest": 4}}, "ground_state": {"method": "r²SCAN+rVV10", "program": "our DFT code", "energy_above_hull_meV_per_atom": 173, "magnetic_order": "none"}, "notes_on_the_results": {"notes": ["What a shell has below the lowest energy that is counted, as in the 2s bands of N, O and F, is left out, so its count can be short. That limit may run through a band here, so the marks and centres of H 1s and N 2p may depend on it.", "The remaining notes are on the crystal's structure and ground state.", "Its volume ends 7% smaller than in the measured structure from which it began. The calculation leaves out thermal and zero-point expansion."]}, "run_times": {"this_property": ["Our DFT code, r²SCAN+rVV10 single point with density of states (66 atoms, 54 k-points, 360-point k-mesh for the density of states): 5.4 min on 16 vCPUs (Intel Xeon)."]}}